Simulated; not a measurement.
{"formula": "Hg3SiO2F6", "space_group": "P-3m1", "property": "Bader charges", "method": {"name": "r²SCAN+rVV10, with Bader's analysis of the density", "program": "our DFT code", "known_error": "In our tests on over 100 crystals, our DFT code's and VASP's mean charges of an element differed by 0.01 e in the median, and by about 0.3 e at most, in perchlorates, where our DFT code's match a calculation with all the electrons."}, "notes": ["A Bader charge is not an oxidation state: in a salt it's usually smaller, and in an alloy it also counts how the atoms share the space.", "Our own script averages the atoms' charges, and gives any maximum of the density on a bond between two like atoms of a non-metal or metalloid to those atoms.", "The values leave out spin–orbit coupling.", "The remaining notes are on the crystal's structure and ground state.", "The gap of a halide in r²SCAN+rVV10 is typically 25 to 35% too narrow, by our tests."], "values": {"mean_charges_e": {"Hg": 1.17, "Si": 3.41, "O": -0.9, "F": -0.85}, "mean_basin_volumes_Å3": {"Hg": 22.0, "Si": 2.3, "O": 15.2, "F": 13.8}}, "structure": {"cell": {"a": 6.755, "c": 4.601}, "sites": [["Hg", "3e", 0.5, 0, 0], ["Si", "1b", 0, 0, 0.5], ["O", "2d", "1/3", "2/3", 0.1341], ["F", "6i", 0.1193, 0.8807, 0.7096]], "relaxed_in": "r²SCAN+rVV10", "starting_structure": "a calculated one, made by putting other elements into a structure from the Materials Project or the Crystallography Open Database and relaxing it with the learned potential PET-OMat"}, "ground_state": {"method": "r²SCAN+rVV10", "program": "our DFT code", "energy_above_hull_meV_per_atom": 0, "magnetic_order": "none"}, "run_times": {"this_property": ["Our DFT code, r²SCAN+rVV10 single point with Bader charges (12 atoms, 243 k-points): 32 s on 4 vCPUs (Intel Xeon)."]}}